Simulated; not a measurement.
{"formula": "CaMg3Ag", "space_group": "Cmmm", "property": "orbital make-up of the electronic states", "method": {"name": "r²SCAN, with Löwdin's projections of the states", "program": "our DFT code", "known_error": "In our tests on 61 crystals, our DFT code and VASP agreed within 0.05 eV on a centre and 1 point on a share nine times in ten, but another choice of orbitals often changes a share by 10 to 60% of itself, and typically moves a centre by 0.1 eV, or by 0.3 for an early metal's d and 0.7 for a metal's p."}, "notes": ["Our DFT code projects the states on free atoms' orbitals, made orthogonal by Löwdin's method, and our own script averages over energy, so counts and shares are approximate.", "A shell's centre is the mean energy of the middle 80% of its filled states, over all its element's atoms, and its marks are the means around their 10% and 90% points. Its count includes its share of the bonds, so a formally empty shell has one too.", "Energies are from the Fermi level, and states are counted down to −12 eV. A shell may have gaps between its marks, so its centre is a mean and needn't be a level. Weight in a distant band can pull a mark far out, and the centre too.", "Densities of states are of both spins, and are converged to about 5%, except beside narrow peaks and in dips. Those at the Fermi level are averaged over about 0.1 eV, so beside a steep edge they take in its tail.", "The empty d shell of Ca is projected on for the shares, and not for the counts.", "The d shell of Ca is wide enough to take in part of the neighbours' states, so its weight at the Fermi level can be too high."], "caution": "Some of these results are doubtful; see the notes after them.", "structure": {"cell": {"a": 8.706, "b": 12.684, "c": 4.439}, "sites": [["Ca", "4i", 0, 0.2872, 0], ["Mg", "2a", 0, 0, 0], ["Mg", "2c", 0.5, 0, 0.5], ["Mg", "8q", 0.1924, 0.1258, 0.5], ["Ag", "4g", 0.3124, 0, 0]], "relaxed_in": "r²SCAN", "starting_structure": "a calculated one from the Alexandria database"}, "values": {"filled_shells": {"Ag 4d": {"electrons_per_atom": 9.9, "centre_eV": -5.44, "lower_mark_eV": -5.8, "upper_mark_eV": -5.1}}, "states_at_the_fermi_level_per_eV_per_atom": 0.46, "mean_states_per_eV_per_atom_in_ranges_from_the_fermi_level": {"−1.5 to 0 eV": 0.44, "−0.3 to 0 eV": 0.44, "0 to 0.3 eV": 0.46, "0 to 1.5 eV": 0.46}, "shares_at_the_fermi_level_percent": {"Ca 3d": 29, "Ag 4d": 1, "the rest": 70}, "states_at_the_fermi_level_per_eV_per_atom_of_its_element": {"Ca 3d": 0.67, "Ag 4d": 0.023}}, "ground_state": {"method": "r²SCAN", "program": "our DFT code", "energy_above_hull_meV_per_atom": 12, "magnetic_order": "none"}, "notes_on_the_results": {"notes": ["Within 1.5 eV of the Fermi level the density of states, per eV and atom and averaged over about 0.1 eV, is highest (0.53) at +1.30 eV. Within 1.5 eV of the Fermi level it is lowest (0.38) at +0.65 eV.", "The rest of the states lies in shells that aren't named, such as most elements' outer s, or in no orbital, as between the atoms. At the Fermi level it is so large that the named shells are a poor description. Most metals' empty p shells aren't projected on, so their neighbours' counts and shares take in part of that weight."]}, "run_times": {"this_property": ["Our DFT code, r²SCAN single point with density of states, 2 runs (10 atoms, 200 k-points, 1,215-point k-mesh for the density of states): 20 to 24 s each on 16 vCPUs (AMD EPYC).", "Of these, the runs added for the analysis of the shells (methods run: r²SCAN) used 6.4 vCPU-minutes.", "Of these, the runs added for the analysis of the Fermi level (methods run: r²SCAN) used 5.3 vCPU-minutes.", "A calculation may also rest on runs that weren't added for it."]}}